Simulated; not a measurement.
{"formula": "Na3LiTh2Se6", "space_group": "C2/m", "property": "band gap", "method": {"name": "HSE06, without phonons or spin–orbit coupling, but for the values that name the coupling", "program": "dft", "known_error": "In our tests on 150 semiconductors to which it gave 1 to 4 eV, HSE06 missed the measured gap by 0.3 eV on average, and was up to about 1 eV too narrow in ionic ones."}, "notes": ["The change that spin–orbit coupling makes to the gap is from HSE06 made self-consistent with it.", "In our tests on 16 gaps under 4 eV, HSE06 with the coupling was 0.2 eV narrower than measured on average, and it can be 1 eV narrower in an ionic crystal.", "Coordinates of k are in the reciprocal axes of the conventional cell."], "structure": {"cell": {"a": 7.294, "b": 12.621, "c": 7.254, "beta": 109.54}, "sites": [["Na", "2a", 0, 0, 0], ["Na", "4g", 0, 0.3368, 0], ["Li", "2d", 0, 0.5, 0.5], ["Th", "4h", 0, 0.1671, 0.5], ["Se", "4i", 0.2407, 0, 0.7367], ["Se", "8j", 0.2478, 0.3311, 0.7362]], "relaxed_in": "r²SCAN+rVV10", "starting_structure": "a calculated one from the Alexandria database"}, "values": {"band_gap_eV": 3.11, "gap_type": "direct", "valence_top_at": "zone-boundary point k = (0, 1, 0)", "conduction_bottom_at": "zone-boundary point k = (0, 1, 0)", "least_direct_gap_eV": 3.11, "band_gap_with_spin_orbit_eV": 3.05, "gap_type_with_spin_orbit": "indirect, but nearly direct", "least_direct_gap_with_spin_orbit_eV": 3.07}, "ground_state": {"method": "r²SCAN+rVV10", "program": "dft", "energy_above_hull_meV_per_atom": 9, "band_gap_eV": 2.74, "band_gap_with_spin_orbit_eV": 2.7, "magnetic_order": "none"}, "run_times": {"this_property": ["HSE06 single point with band energies, 2 runs (12 atoms): 13 s (18 k-points, bands at 1 k-point) and 41 s (36 k-points, bands at 6 k-points) on 16 vCPUs.", "HSE06+SOC single point with band energies (12 atoms, 18 k-points, bands at 1 k-point): 59 s on 32 vCPUs (AMD EPYC).", "Together these used 46 vCPU-minutes."]}}